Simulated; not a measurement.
{"formula": "CaRu2GaC", "space_group": "Cmcm", "property": "electric field gradients and quadrupole couplings", "method": {"name": "r²SCAN", "program": "dft", "known_error": "In our tests on 74 crystals, 83 quadrupole couplings of various elements lay typically 10% from the measured ones, and within 25% four times in five, though small ones can be far off."}, "notes": ["The gradients are for atoms at rest. Vzz is the tensor's principal value of largest size. A coupling is the size of eQVzz/h, for the isotope's tabulated quadrupole moment Q (Stone, IAEA, INDC(NDS)-0833, 2021)."], "caution": "Some of these results are doubtful; see the notes after them.", "structure": {"cell": {"a": 4.01, "b": 10.834, "c": 7.277}, "sites": [["Ca", "4c", 0, 0.4534, 0.25], ["Ru", "8f", 0, 0.1651, 0.0562], ["Ga", "4c", 0, 0.7257, 0.25], ["C", "4a", 0, 0, 0]], "relaxed_in": "r²SCAN", "starting_structure": "a calculated one from the Alexandria database"}, "values": {"sites": {"Ca": {"Vzz_1e21_V_per_m2": 0.72, "asymmetry": 0.15, "isotope": "43Ca", "quadrupole_coupling_size_MHz": 0.708, "highest_NQR_line_MHz": 0.151}, "Ru": {"Vzz_1e21_V_per_m2": 4.23, "asymmetry": 0.6, "isotope": "101Ru", "quadrupole_coupling_size_MHz": 47.0, "highest_NQR_line_MHz": 13.3}, "Ga": {"Vzz_1e21_V_per_m2": 6.7, "asymmetry": 0.12, "Vzz_axis": "along b", "isotope": "69Ga", "quadrupole_coupling_size_MHz": 27.7, "highest_NQR_line_MHz": 13.9}, "C": {"Vzz_1e21_V_per_m2": -3.3, "asymmetry": 0.27}}}, "ground_state": {"method": "r²SCAN", "program": "dft", "energy_above_hull_meV_per_atom": 19, "magnetic_order": "none"}, "notes_on_the_results": {"notes": ["By Löwdin's projections, Ga's p orbital along the axis of Vzz holds 0.78 electrons, and the two across it 0.82 each on average. These counts move charge from anions to cations, so they compare only between sites with like neighbours, and to about 0.03 electron. In our tests an imbalance of under 0.2 electron followed the gradient poorly.", "At Ca, Ru and C, a coarser mesh of k-points may change the gradient by up to a quarter, or by 0.04 × 10²¹ V/m² where it is small."]}, "run_times": {"this_property": ["r²SCAN single point with electric field gradients, 2 runs (10 atoms): 11 s (1,344 k-points) and 25 s (2,700 k-points) on 16 vCPUs (AMD EPYC).", "r²SCAN single point (10 atoms, 540 k-points): 31 s on 4 vCPUs (AMD EPYC).", "Together these used 12 vCPU-minutes."]}}